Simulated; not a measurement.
{"formula": "Mn3Sb4(N2H4)2(OH)2S8", "space_group": "P-1", "property": "electric field gradients and quadrupole couplings", "method": {"name": "r²SCAN+rVV10", "program": "dft", "known_error": "In our tests on 74 crystals, none a known magnet or with a U, 83 quadrupole couplings lay typically 10% from the measured ones, but small ones can be far off, and in four salts with nearly degenerate d orbitals Fe's Mössbauer splittings were mostly 1.6 to 3 times too large."}, "notes": ["The gradients are for atoms at rest. Vzz is the tensor's principal value of largest size. A coupling is the size of eQVzz/h, for the isotope's tabulated quadrupole moment Q (Stone, IAEA, INDC(NDS)-0833, 2021). A site's number counts its element's sites in the structure's order.", "Spin–orbit coupling is left out, which can move the gradients at and beside Sb. In our tests it moved some heavy elements' by next to nothing, and Bi's in Bi₂Se₃ by over half.", "The gradients are those of the magnetic state, whose order, uneven filling of the orbitals or slight distortion can give a site a gradient or an asymmetry that the structure's symmetry forbids. Where it makes a site's atoms differ, the largest is given. An NQR line leaves out the hyperfine field of that order, which would split it.", "Our tests had no ²H, and no ¹⁴N in a molecule. Where water or a CH₃, NH₃ or NH₄ group turns, a measured coupling is an average, and can be far smaller.", "The remaining notes are on the crystal's structure and ground state.", "Without a U, the gap in r²SCAN+rVV10 of a compound with moments on an open d shell can be several times too narrow.", "r²SCAN+rVV10 can choose the wrong magnetic order, or give one to a crystal that really has none."], "caution": "Some of these results are doubtful; see the notes after them.", "structure": {"cell": {"a": 6.058, "b": 6.287, "c": 12.287, "alpha": 80.98, "beta": 90.21, "gamma": 82.8}, "sites": [["Mn", "1a", 0, 0, 0], ["Mn", "2i", 0.0584, 0.4711, 0.1297], ["Sb", "2i", 0.1604, 0.2267, 0.4603], ["Sb", "2i", 0.3616, 0.7349, 0.3012], ["O", "2i", 0.1343, 0.2992, 0.9957], ["N", "2i", 0.1995, 0.9309, 0.8525], ["N", "2i", 0.2423, 0.7044, 0.8408], ["H", "2i", 0.1139, 0.0085, 0.7827], ["H", "2i", 0.3142, 0.6947, 0.7661], ["H", "2i", 0.2916, 0.2787, 0.9777], ["H", "2i", 0.3476, 0.9939, 0.8523], ["H", "2i", 0.3606, 0.6325, 0.899], ["S", "2i", 0.0094, 0.3798, 0.6865], ["S", "2i", 0.2325, 0.8236, 0.5526], ["S", "2i", 0.2702, 0.1354, 0.2717], ["S", "2i", 0.3565, 0.7327, 0.1016]], "relaxed_in": "r²SCAN+rVV10", "starting_structure": "a calculated one from the Materials Cloud three-dimensional crystals database, as copied in the data set Massive Atomic Diversity"}, "values": {"sites": {"Mn1": {"Vzz_1e21_V_per_m2": 7.01, "asymmetry": 0.16, "isotope": "55Mn", "quadrupole_coupling_size_MHz": 56.0, "highest_NQR_line_MHz": 16.7}, "Mn2": {"Vzz_1e21_V_per_m2": 3.01, "asymmetry": 0.17, "isotope": "55Mn", "quadrupole_coupling_size_MHz": 24.0, "highest_NQR_line_MHz": 7.15}, "Sb1": {"Vzz_1e21_V_per_m2": -22.7, "asymmetry": 0.14, "Vzz_axis": "at 34° to its shortest bond (to S)", "isotope": "121Sb", "quadrupole_coupling_size_MHz": 299, "highest_NQR_line_MHz": 89.2}, "Sb2": {"Vzz_1e21_V_per_m2": -25.5, "asymmetry": 0.16, "Vzz_axis": "at 53° to its shortest bond (to S)", "isotope": "121Sb", "quadrupole_coupling_size_MHz": 335, "highest_NQR_line_MHz": 100}, "O": {"Vzz_1e21_V_per_m2": 10.3, "asymmetry": 0.13, "isotope": "17O", "quadrupole_coupling_size_MHz": 6.35, "highest_NQR_line_MHz": 1.9}, "N1": {"Vzz_1e21_V_per_m2": -9.22, "asymmetry": 0.92, "isotope": "14N", "quadrupole_coupling_size_MHz": 4.56, "highest_NQR_line_MHz": 4.46}, "N2": {"Vzz_1e21_V_per_m2": -9.32, "asymmetry": 0.91, "isotope": "14N", "quadrupole_coupling_size_MHz": 4.61, "highest_NQR_line_MHz": 4.5}, "H1": {"Vzz_1e21_V_per_m2": 3.24, "asymmetry": 0.12, "isotope": "2H", "quadrupole_coupling_size_MHz": 0.224, "highest_NQR_line_MHz": 0.175}, "H2": {"Vzz_1e21_V_per_m2": 3.22, "asymmetry": 0.14, "isotope": "2H", "quadrupole_coupling_size_MHz": 0.223, "highest_NQR_line_MHz": 0.175}, "H3": {"Vzz_1e21_V_per_m2": 3.83, "asymmetry": 0.01, "isotope": "2H", "quadrupole_coupling_size_MHz": 0.264, "highest_NQR_line_MHz": 0.199}, "H4": {"Vzz_1e21_V_per_m2": 3.26, "asymmetry": 0.14, "isotope": "2H", "quadrupole_coupling_size_MHz": 0.225, "highest_NQR_line_MHz": 0.176}, "H5": {"Vzz_1e21_V_per_m2": 3.32, "asymmetry": 0.12, "isotope": "2H", "quadrupole_coupling_size_MHz": 0.229, "highest_NQR_line_MHz": 0.179}, "S1": {"Vzz_1e21_V_per_m2": 9.99, "asymmetry": 0.2, "isotope": "33S", "quadrupole_coupling_size_MHz": 16.8, "highest_NQR_line_MHz": 8.44}, "S2": {"Vzz_1e21_V_per_m2": -11.5, "asymmetry": 0.78, "isotope": "33S", "quadrupole_coupling_size_MHz": 19.3, "highest_NQR_line_MHz": 10.6}, "S3": {"Vzz_1e21_V_per_m2": -13.6, "asymmetry": 0.55, "isotope": "33S", "quadrupole_coupling_size_MHz": 22.8, "highest_NQR_line_MHz": 12.0}, "S4": {"Vzz_1e21_V_per_m2": 11.8, "asymmetry": 0.17, "isotope": "33S", "quadrupole_coupling_size_MHz": 19.8, "highest_NQR_line_MHz": 9.96}}}, "ground_state": {"method": "r²SCAN+rVV10", "program": "dft", "energy_above_hull_meV_per_atom": 72, "magnetic_order": "antiferromagnetic"}, "notes_on_the_results": {"notes": ["By Löwdin's projections, Sb1's p orbital along the axis of Vzz holds 0.94 electrons, and the two across it 0.74 each on average; Sb2's p orbital along the axis of Vzz holds 1.03 electrons, and the two across it 0.74 each on average. These counts move charge from anions to cations, so they compare only between sites with like neighbours, and to about 0.03 electron. In our tests such counts followed large changes of a gradient, but not always those of about 10%.", "Where the asymmetry is near 1, Vzz's sign and axis say little."]}, "run_times": {"this_property": ["r²SCAN+rVV10 single point with electric field gradients (62 atoms, 48 k-points, spin-polarised): 3.4 min on 16 vCPUs (AMD EPYC).", "r²SCAN+rVV10 single point (62 atoms, 48 k-points, spin-polarised): 4.4 min on 16 vCPUs (AMD EPYC).", "Together these used 2.1 vCPU-hours."]}}